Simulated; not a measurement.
{"series": "A molecule breaks one of a surface atom's bonds (the etchant: H₂O; the proton's relay: none; the surface: Si₀.₅Ge₀.₅(100)-(2×1), with one H on each dimer atom; the site: 6; the bond: to *GeH (a dimer bond); the atom's bonds to the solid: 3)", "what_changes": "the atom's end groups", "about": "These values are gathered from the members' own records, and the series may have further members that aren't given here. A pair of members is compared in the methods that have both. The methods disagree on it if two put it in opposite orders, each by more than any stated margin, and it's otherwise too close to tell if one is within that margin. Signs are counted likewise. A percentage is null where the mean size is within the margin. Agreement between methods doesn't show that they're right.", "quantities": [{"quantity": "the barrier from the lowest earlier minimum on the surface to the saddle, in eV", "methods_and_checks": ["Plane-wave PAW DFT on slabs in VASP 6.6.1, with no zero-point terms. A learned potential proposed the structures, r²SCAN+rVV10 converged them, and any other method is a single point on those. Where 17 saddles from the same search were set against experiments, mostly for small molecules on silicon and metals, r²SCAN+rVV10's energy from the gas was off by 0.38 eV on average (70% of their mean size), and too low in 16. Against seven measured activation energies of eliminations from silanes, halodisilanes and germanes in the gas, r²SCAN+rVV10 with zero-point terms was off by 0.18 eV on average (8%), and missed our mark on the changes between like reactions (0.28 eV off, or about 100% of their mean size). On those molecules ωB97M-V (7%) and CCSD(T) (5%) met our marks. The highest step of one atom's removal didn't predict the measured activation energies of eight whole etches of Si and SiO₂, and missed our mark. Three of those, all by halogens or their atoms, had a stage for which no path to a stable product was found, and the other five were off by 0.8 eV on average (about 80%). These checks, and any counts of repeated searches, are from calculations in our DFT code, another code. The quickest 26 of 28 steps that were searched afresh in both codes had the same sort of outcome, though in one a search found only a part of the path. Their r²SCAN+rVV10 barriers and other energies differed by a mean 0.018 eV (under 2%), and by at most 0.05 eV but for two reaction energies (0.13 and 0.28 eV), whose searches probably found different products. The other 2 weren't compared. RPBE has no dispersion term, so can put a state that dispersion binds, as it does a large adsorbed molecule, far too high. The methods' agreement is therefore also counted without it. A value “on a cluster” is a hybrid's on the slab, corrected to the named method on a cluster that is cut from it, and so isn't independent of that hybrid's."], "members": [{"member": "(OH)", "note": "Its own record lists a doubt.", "r²SCAN+rVV10": 1.17, "HSE06-D3(BJ)": 1.23, "rev-vdW-DF2": 1.12, "RPBE": 1.36, "ωB97M-V on a cluster": 1.21}, {"member": "H", "note": "Its own record lists a doubt.", "r²SCAN+rVV10": 1.19, "HSE06-D3(BJ)": 1.23, "rev-vdW-DF2": 1.09, "RPBE": 1.19}], "agreement": {"margin": 0.03, "all methods but RPBE and ωB97M-V on a cluster": {"on_each_member's_sign": {"agree": 2, "disagree": 0}, "on_each_pair's_order": {"agree": 0, "disagree": 0, "too_close_to_tell": 1}}, "all methods": {"on_each_member's_sign": {"agree": 2, "disagree": 0}, "on_each_pair's_order": {"agree": 0, "disagree": 0, "too_close_to_tell": 1}}, "HSE06-D3(BJ) against r²SCAN+rVV10": {"on_each_member's_sign": {"agree": 2, "disagree": 0}, "on_each_pair's_order": {"agree": 0, "disagree": 0, "too_close_to_tell": 1}, "mean_difference": 0.05, "mean_absolute_difference_as_percent_of_the_mean_size": 4.2, "mean_absolute_difference_in_changes_between_members_as_percent_of_their_mean_size": null}, "rev-vdW-DF2 against r²SCAN+rVV10": {"on_each_member's_sign": {"agree": 2, "disagree": 0}, "on_each_pair's_order": {"agree": 0, "disagree": 0, "too_close_to_tell": 1}, "mean_difference": -0.075, "mean_absolute_difference_as_percent_of_the_mean_size": 6.4, "mean_absolute_difference_in_changes_between_members_as_percent_of_their_mean_size": null}, "RPBE against r²SCAN+rVV10": {"on_each_member's_sign": {"agree": 2, "disagree": 0}, "on_each_pair's_order": {"agree": 0, "disagree": 0, "too_close_to_tell": 1}, "mean_difference": 0.095, "mean_absolute_difference_as_percent_of_the_mean_size": 8.1, "mean_absolute_difference_in_changes_between_members_as_percent_of_their_mean_size": null}}}, {"quantity": "the largest rise on the whole way from the reactants to the products, any desorption included, in eV", "methods_and_checks": ["Plane-wave PAW DFT on slabs in VASP 6.6.1, with no zero-point terms. A learned potential proposed the structures, r²SCAN+rVV10 converged them, and any other method is a single point on those. Where 17 saddles from the same search were set against experiments, mostly for small molecules on silicon and metals, r²SCAN+rVV10's energy from the gas was off by 0.38 eV on average (70% of their mean size), and too low in 16. Against seven measured activation energies of eliminations from silanes, halodisilanes and germanes in the gas, r²SCAN+rVV10 with zero-point terms was off by 0.18 eV on average (8%), and missed our mark on the changes between like reactions (0.28 eV off, or about 100% of their mean size). On those molecules ωB97M-V (7%) and CCSD(T) (5%) met our marks. The highest step of one atom's removal didn't predict the measured activation energies of eight whole etches of Si and SiO₂, and missed our mark. Three of those, all by halogens or their atoms, had a stage for which no path to a stable product was found, and the other five were off by 0.8 eV on average (about 80%). These checks, and any counts of repeated searches, are from calculations in our DFT code, another code. The quickest 26 of 28 steps that were searched afresh in both codes had the same sort of outcome, though in one a search found only a part of the path. Their r²SCAN+rVV10 barriers and other energies differed by a mean 0.018 eV (under 2%), and by at most 0.05 eV but for two reaction energies (0.13 and 0.28 eV), whose searches probably found different products. The other 2 weren't compared. RPBE has no dispersion term, so can put a state that dispersion binds, as it does a large adsorbed molecule, far too high. The methods' agreement is therefore also counted without it. A value “on a cluster” is a hybrid's on the slab, corrected to the named method on a cluster that is cut from it, and so isn't independent of that hybrid's."], "members": [{"member": "(OH)", "note": "Its own record lists a doubt.", "r²SCAN+rVV10": 1.17, "HSE06-D3(BJ)": 1.23, "rev-vdW-DF2": 1.12, "RPBE": 1.36, "ωB97M-V on a cluster": 1.21}, {"member": "H", "note": "Its own record lists a doubt.", "r²SCAN+rVV10": 1.19, "HSE06-D3(BJ)": 1.23, "rev-vdW-DF2": 1.09, "RPBE": 1.28}], "agreement": {"margin": 0.03, "all methods but RPBE and ωB97M-V on a cluster": {"on_each_member's_sign": {"agree": 2, "disagree": 0}, "on_each_pair's_order": {"agree": 0, "disagree": 0, "too_close_to_tell": 1}}, "all methods": {"on_each_member's_sign": {"agree": 2, "disagree": 0}, "on_each_pair's_order": {"agree": 0, "disagree": 0, "too_close_to_tell": 1}}, "HSE06-D3(BJ) against r²SCAN+rVV10": {"on_each_member's_sign": {"agree": 2, "disagree": 0}, "on_each_pair's_order": {"agree": 0, "disagree": 0, "too_close_to_tell": 1}, "mean_difference": 0.05, "mean_absolute_difference_as_percent_of_the_mean_size": 4.2, "mean_absolute_difference_in_changes_between_members_as_percent_of_their_mean_size": null}, "rev-vdW-DF2 against r²SCAN+rVV10": {"on_each_member's_sign": {"agree": 2, "disagree": 0}, "on_each_pair's_order": {"agree": 0, "disagree": 0, "too_close_to_tell": 1}, "mean_difference": -0.075, "mean_absolute_difference_as_percent_of_the_mean_size": 6.4, "mean_absolute_difference_in_changes_between_members_as_percent_of_their_mean_size": null}, "RPBE against r²SCAN+rVV10": {"on_each_member's_sign": {"agree": 2, "disagree": 0}, "on_each_pair's_order": {"agree": 0, "disagree": 0, "too_close_to_tell": 1}, "mean_difference": 0.14, "mean_absolute_difference_as_percent_of_the_mean_size": 11.9, "mean_absolute_difference_in_changes_between_members_as_percent_of_their_mean_size": null}}}, {"quantity": "the saddle's energy from the gas, in eV", "methods_and_checks": ["Plane-wave PAW DFT on slabs in VASP 6.6.1, with no zero-point terms. A learned potential proposed the structures, r²SCAN+rVV10 converged them, and any other method is a single point on those. Where 17 saddles from the same search were set against experiments, mostly for small molecules on silicon and metals, r²SCAN+rVV10's energy from the gas was off by 0.38 eV on average (70% of their mean size), and too low in 16. Against seven measured activation energies of eliminations from silanes, halodisilanes and germanes in the gas, r²SCAN+rVV10 with zero-point terms was off by 0.18 eV on average (8%), and missed our mark on the changes between like reactions (0.28 eV off, or about 100% of their mean size). On those molecules ωB97M-V (7%) and CCSD(T) (5%) met our marks. The highest step of one atom's removal didn't predict the measured activation energies of eight whole etches of Si and SiO₂, and missed our mark. Three of those, all by halogens or their atoms, had a stage for which no path to a stable product was found, and the other five were off by 0.8 eV on average (about 80%). These checks, and any counts of repeated searches, are from calculations in our DFT code, another code. The quickest 26 of 28 steps that were searched afresh in both codes had the same sort of outcome, though in one a search found only a part of the path. Their r²SCAN+rVV10 barriers and other energies differed by a mean 0.018 eV (under 2%), and by at most 0.05 eV but for two reaction energies (0.13 and 0.28 eV), whose searches probably found different products. The other 2 weren't compared. RPBE has no dispersion term, so can put a state that dispersion binds, as it does a large adsorbed molecule, far too high. The methods' agreement is therefore also counted without it. A value “on a cluster” is a hybrid's on the slab, corrected to the named method on a cluster that is cut from it, and so isn't independent of that hybrid's."], "members": [{"member": "(OH)", "note": "Its own record lists a doubt.", "r²SCAN+rVV10": 0.66, "HSE06-D3(BJ)": 0.76, "rev-vdW-DF2": 0.66, "RPBE": 1.22, "ωB97M-V on a cluster": 0.76}, {"member": "H", "note": "Its own record lists a doubt.", "r²SCAN+rVV10": 0.93, "HSE06-D3(BJ)": 0.99, "rev-vdW-DF2": 0.85, "RPBE": 1.28, "ωB97M-V on a cluster": 1.03}], "agreement": {"margin": 0.03, "all methods but RPBE and ωB97M-V on a cluster": {"on_each_member's_sign": {"agree": 2, "disagree": 0}, "on_each_pair's_order": {"agree": 1, "disagree": 0}}, "all methods": {"on_each_member's_sign": {"agree": 2, "disagree": 0}, "on_each_pair's_order": {"agree": 1, "disagree": 0}}, "HSE06-D3(BJ) against r²SCAN+rVV10": {"on_each_member's_sign": {"agree": 2, "disagree": 0}, "on_each_pair's_order": {"agree": 1, "disagree": 0}, "mean_difference": 0.08, "mean_absolute_difference_as_percent_of_the_mean_size": 10.1, "mean_absolute_difference_in_changes_between_members_as_percent_of_their_mean_size": 14.8}, "rev-vdW-DF2 against r²SCAN+rVV10": {"on_each_member's_sign": {"agree": 2, "disagree": 0}, "on_each_pair's_order": {"agree": 1, "disagree": 0}, "mean_difference": -0.04, "mean_absolute_difference_as_percent_of_the_mean_size": 5.0, "mean_absolute_difference_in_changes_between_members_as_percent_of_their_mean_size": 29.6}, "RPBE against r²SCAN+rVV10": {"on_each_member's_sign": {"agree": 2, "disagree": 0}, "on_each_pair's_order": {"agree": 1, "disagree": 0}, "mean_difference": 0.455, "mean_absolute_difference_as_percent_of_the_mean_size": 57.2, "mean_absolute_difference_in_changes_between_members_as_percent_of_their_mean_size": 77.8}, "ωB97M-V on a cluster against r²SCAN+rVV10": {"on_each_member's_sign": {"agree": 2, "disagree": 0}, "on_each_pair's_order": {"agree": 1, "disagree": 0}, "mean_difference": 0.1, "mean_absolute_difference_as_percent_of_the_mean_size": 12.6, "mean_absolute_difference_in_changes_between_members_as_percent_of_their_mean_size": 0.0}}}, {"quantity": "the adsorption energy, in eV", "methods_and_checks": ["Plane-wave PAW DFT on slabs in VASP 6.6.1, with no zero-point terms. A learned potential proposed the structures, r²SCAN+rVV10 converged them, and any other method is a single point on those. Where 17 saddles from the same search were set against experiments, mostly for small molecules on silicon and metals, r²SCAN+rVV10's energy from the gas was off by 0.38 eV on average (70% of their mean size), and too low in 16. Against seven measured activation energies of eliminations from silanes, halodisilanes and germanes in the gas, r²SCAN+rVV10 with zero-point terms was off by 0.18 eV on average (8%), and missed our mark on the changes between like reactions (0.28 eV off, or about 100% of their mean size). On those molecules ωB97M-V (7%) and CCSD(T) (5%) met our marks. The highest step of one atom's removal didn't predict the measured activation energies of eight whole etches of Si and SiO₂, and missed our mark. Three of those, all by halogens or their atoms, had a stage for which no path to a stable product was found, and the other five were off by 0.8 eV on average (about 80%). These checks, and any counts of repeated searches, are from calculations in our DFT code, another code. The quickest 26 of 28 steps that were searched afresh in both codes had the same sort of outcome, though in one a search found only a part of the path. Their r²SCAN+rVV10 barriers and other energies differed by a mean 0.018 eV (under 2%), and by at most 0.05 eV but for two reaction energies (0.13 and 0.28 eV), whose searches probably found different products. The other 2 weren't compared. RPBE has no dispersion term, so can put a state that dispersion binds, as it does a large adsorbed molecule, far too high. The methods' agreement is therefore also counted without it. A value “on a cluster” is a hybrid's on the slab, corrected to the named method on a cluster that is cut from it, and so isn't independent of that hybrid's."], "members": [{"member": "(OH)", "note": "Its own record lists a doubt.", "r²SCAN+rVV10": -0.51, "HSE06-D3(BJ)": -0.48, "rev-vdW-DF2": -0.47, "RPBE": -0.14, "ωB97M-V on a cluster": -0.46}, {"member": "H", "note": "Its own record lists a doubt.", "r²SCAN+rVV10": -0.26, "HSE06-D3(BJ)": -0.24, "rev-vdW-DF2": -0.24, "RPBE": 0.09}], "agreement": {"margin": 0.03, "all methods but RPBE and ωB97M-V on a cluster": {"on_each_member's_sign": {"agree": 2, "disagree": 0}, "on_each_pair's_order": {"agree": 1, "disagree": 0}}, "all methods": {"on_each_member's_sign": {"agree": 1, "disagree": 1}, "on_each_pair's_order": {"agree": 1, "disagree": 0}}, "HSE06-D3(BJ) against r²SCAN+rVV10": {"on_each_member's_sign": {"agree": 2, "disagree": 0}, "on_each_pair's_order": {"agree": 1, "disagree": 0}, "mean_difference": 0.025, "mean_absolute_difference_as_percent_of_the_mean_size": 6.5, "mean_absolute_difference_in_changes_between_members_as_percent_of_their_mean_size": 4.0}, "rev-vdW-DF2 against r²SCAN+rVV10": {"on_each_member's_sign": {"agree": 2, "disagree": 0}, "on_each_pair's_order": {"agree": 1, "disagree": 0}, "mean_difference": 0.03, "mean_absolute_difference_as_percent_of_the_mean_size": 7.8, "mean_absolute_difference_in_changes_between_members_as_percent_of_their_mean_size": 8.0}, "RPBE against r²SCAN+rVV10": {"on_each_member's_sign": {"agree": 1, "disagree": 1}, "on_each_pair's_order": {"agree": 1, "disagree": 0}, "mean_difference": 0.36, "mean_absolute_difference_as_percent_of_the_mean_size": 93.5, "mean_absolute_difference_in_changes_between_members_as_percent_of_their_mean_size": 8.0}}}, {"quantity": "the reaction energy, in eV", "methods_and_checks": ["Plane-wave PAW DFT on slabs in VASP 6.6.1, with no zero-point terms. A learned potential proposed the structures, r²SCAN+rVV10 converged them, and any other method is a single point on those. Where 17 saddles from the same search were set against experiments, mostly for small molecules on silicon and metals, r²SCAN+rVV10's energy from the gas was off by 0.38 eV on average (70% of their mean size), and too low in 16. Against seven measured activation energies of eliminations from silanes, halodisilanes and germanes in the gas, r²SCAN+rVV10 with zero-point terms was off by 0.18 eV on average (8%), and missed our mark on the changes between like reactions (0.28 eV off, or about 100% of their mean size). On those molecules ωB97M-V (7%) and CCSD(T) (5%) met our marks. The highest step of one atom's removal didn't predict the measured activation energies of eight whole etches of Si and SiO₂, and missed our mark. Three of those, all by halogens or their atoms, had a stage for which no path to a stable product was found, and the other five were off by 0.8 eV on average (about 80%). These checks, and any counts of repeated searches, are from calculations in our DFT code, another code. The quickest 26 of 28 steps that were searched afresh in both codes had the same sort of outcome, though in one a search found only a part of the path. Their r²SCAN+rVV10 barriers and other energies differed by a mean 0.018 eV (under 2%), and by at most 0.05 eV but for two reaction energies (0.13 and 0.28 eV), whose searches probably found different products. The other 2 weren't compared. RPBE has no dispersion term, so can put a state that dispersion binds, as it does a large adsorbed molecule, far too high. The methods' agreement is therefore also counted without it. A value “on a cluster” is a hybrid's on the slab, corrected to the named method on a cluster that is cut from it, and so isn't independent of that hybrid's."], "members": [{"member": "(OH)", "note": "Its own record lists a doubt.", "r²SCAN+rVV10": -1.03, "HSE06-D3(BJ)": -0.89, "rev-vdW-DF2": -0.89, "RPBE": -0.35, "ωB97M-V on a cluster": -1.06}, {"member": "H", "note": "Its own record lists a doubt.", "r²SCAN+rVV10": -0.73, "HSE06-D3(BJ)": -0.62, "rev-vdW-DF2": -0.65, "RPBE": -0.21, "ωB97M-V on a cluster": -0.77}], "agreement": {"margin": 0.03, "all methods but RPBE and ωB97M-V on a cluster": {"on_each_member's_sign": {"agree": 2, "disagree": 0}, "on_each_pair's_order": {"agree": 1, "disagree": 0}}, "all methods": {"on_each_member's_sign": {"agree": 2, "disagree": 0}, "on_each_pair's_order": {"agree": 1, "disagree": 0}}, "HSE06-D3(BJ) against r²SCAN+rVV10": {"on_each_member's_sign": {"agree": 2, "disagree": 0}, "on_each_pair's_order": {"agree": 1, "disagree": 0}, "mean_difference": 0.125, "mean_absolute_difference_as_percent_of_the_mean_size": 14.2, "mean_absolute_difference_in_changes_between_members_as_percent_of_their_mean_size": 10.0}, "rev-vdW-DF2 against r²SCAN+rVV10": {"on_each_member's_sign": {"agree": 2, "disagree": 0}, "on_each_pair's_order": {"agree": 1, "disagree": 0}, "mean_difference": 0.11, "mean_absolute_difference_as_percent_of_the_mean_size": 12.5, "mean_absolute_difference_in_changes_between_members_as_percent_of_their_mean_size": 20.0}, "RPBE against r²SCAN+rVV10": {"on_each_member's_sign": {"agree": 2, "disagree": 0}, "on_each_pair's_order": {"agree": 1, "disagree": 0}, "mean_difference": 0.6, "mean_absolute_difference_as_percent_of_the_mean_size": 68.2, "mean_absolute_difference_in_changes_between_members_as_percent_of_their_mean_size": 53.3}, "ωB97M-V on a cluster against r²SCAN+rVV10": {"on_each_member's_sign": {"agree": 2, "disagree": 0}, "on_each_pair's_order": {"agree": 1, "disagree": 0}, "mean_difference": -0.035, "mean_absolute_difference_as_percent_of_the_mean_size": 4.0, "mean_absolute_difference_in_changes_between_members_as_percent_of_their_mean_size": 3.3}}}]}